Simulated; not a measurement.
{"material": "CdS₀.₅₆₂₅Se₀.₄₃₇₅/In₀.₂₅Ga₀.₇₅Sb on GaSb(110)", "family": "junctions between semiconductors of different families", "design": {"substrate": "GaSb", "face": "110", "first": "CdS0.5625Se0.4375", "second": "In0.25Ga0.75Sb"}, "junction": "CdS₀.₅₆₂₅Se₀.₄₃₇₅/In₀.₂₅Ga₀.₇₅Sb on GaSb(110)", "substrate": "GaSb", "face": "110", "method": "VASP. Each layer is strained to the substrate's lattice and relaxed in r²SCAN+rVV10. Its band edges are HSE06's, plus the shift that spin–orbit coupling gives the valence edge in r²SCAN. A superlattice of the two, relaxed in r²SCAN, lines them up. An alloy's conduction edge is the centre of its lowest unfolded valley. Its valence edge comes from the centre of its cell's three top levels, split again by the standard three-band formula, with its parents' calculated splitting under this strain and the cell's own strength of spin–orbit coupling.", "check_against_measurements": {"summary": "Against 14 measured junctions between families, the barrier for holes missed by 0.38 eV on average and by up to 0.75. Ten have germanium or its tin alloy as one side, six of them from one laboratory, and all ten steps came out too large in size. Only two join a III–V to a II–VI, and both came out about 0.2 eV too small. The other two, with silicon and copper chloride, came out 0.6 eV too small, and silicon-rich layers were left out of these rules after that was seen. Ten were measured on (001), where the offset depends on the interface's make-up, and all were calculated on (110). Barriers for electrons missed by 0.34 on average, their changes were no better than predicting none, and the gaps weren't scored.", "properties": {"barrier for holes": {"bar": "missed, with values 0.38 eV off on average against a bar of 0.34, though its error in a change is 0.17 where predicting no change has 0.49", "least_change_taken_as_resolved": "0.65 eV"}}, "failed": {"barrier for electrons": "an error in a change of 0.34 eV, against a bar of 0.17 and 0.33 for predicting no change"}}, "limits": "The atoms are at rest and the interfaces abrupt. Each layer is taken as coherent and uniform, whether or not it could be grown so. This method's gaps are mostly too small, by up to about 0.3 eV in cubic III–V compounds, 0.5 in cubic II–VI ones and 0.9 in ZnO, so it can close a narrow gap that is really open. Real interfaces between families mix and dope each other, which is left out. Against the centre of the top levels in cells of 256 atoms, in r²SCAN without spin–orbit coupling, an alloy's valence edge was mostly within 0.04 eV, but up to 0.12 too low in alloys of very unlike anions, whose highest, partly localised level lay up to 0.18 above it. The small cell also mixes the valleys, so the conduction edge can lie 0.3 eV above the cell's lowest level, and is then uncertain by about 0.1.", "definition": "A barrier is the step in energy that a carrier meets in passing from the first layer into the second, as the mean of the superlattice's two interfaces. For electrons it is the second layer's conduction edge less the first's, and for holes the first layer's valence edge less the second's.", "barriers_eV": {"HSE06": {"electrons": 0.625, "holes": -1.61}, "HSE06 with spin–orbit coupling": {"electrons": 0.625, "holes": -1.754}}, "alignment_as_calculated": "of type III (a broken gap), with electrons in the first layer and holes in the second, whose edges overlap by 0.20 eV (within the method's error of touching), though its smaller barrier is near enough to zero for the method's error to change the type", "first_layer": {"material": "CdS0.5625Se0.4375", "cell": "one special quasirandom structure of 32 atoms", "unstrained_a_by_Vegards_law_A": 5.973, "mean_strain_in_plane_percent": 2.28, "strain_along_growth_axis_percent": -2.33, "mean_tensile_stress_in_plane_GPa": 2.0, "mean_bond_lengths_A": {"Cd–S": 2.568, "Cd–Se": 2.66}, "band_gap_eV": {"HSE06": 1.592, "HSE06 with spin–orbit coupling": 1.557}, "HSE06_valleys_above_conduction_edge_eV": {"Γ": [0.0], "L": [1.81, 1.81, 2.07, 2.07], "X": [2.47, 2.47, 2.39], "Δ": [2.57, 2.57, 2.48]}, "splitting_of_top_two_valence_bands_from_its_parents_under_this_strain_eV": 0.154, "small_cells_own_highest_level_above_the_valence_edge_eV": 0.007, "structure_before_relaxing": {"cell_A": [[8.639, 0.0, 0.0], [0.0, 12.218, 0.0], [0.0, 0.0, 8.334]], "symbols": ["Cd", "S", "Cd", "S", "Cd", "Se", "Cd", "S", "Cd", "S", "Cd", "S", "Cd", "Se", "Cd", "Se", "Cd", "S", "Cd", "S", "Cd", "S", "Cd", "Se", "Cd", "S", "Cd", "Se", "Cd", "Se", "Cd", "Se"], "positions_A": [[0.0, 0.0, 1.042], [0.0, 1.527, 3.125], [2.16, 3.054, 3.125], [2.16, 4.582, 1.042], [0.0, 0.0, 5.209], [0.0, 1.527, 7.292], [2.16, 3.054, 7.292], [2.16, 4.582, 5.209], [0.0, 6.109, 1.042], [0.0, 7.636, 3.125], [2.16, 9.164, 3.125], [2.16, 10.691, 1.042], [0.0, 6.109, 5.209], [0.0, 7.636, 7.292], [2.16, 9.164, 7.292], [2.16, 10.691, 5.209], [4.32, 0.0, 1.042], [4.32, 1.527, 3.125], [6.48, 3.054, 3.125], [6.48, 4.582, 1.042], [4.32, 0.0, 5.209], [4.32, 1.527, 7.292], [6.48, 3.054, 7.292], [6.48, 4.582, 5.209], [4.32, 6.109, 1.042], [4.32, 7.636, 3.125], [6.48, 9.164, 3.125], [6.48, 10.691, 1.042], [4.32, 6.109, 5.209], [4.32, 7.636, 7.292], [6.48, 9.164, 7.292], [6.48, 10.691, 5.209]]}, "structure_after_relaxing": {"cell_A": [[8.639, 0.0, 0.0], [0.0, 12.218, 0.0], [0.0, 0.0, 8.25]], "symbols": ["Cd", "S", "Cd", "S", "Cd", "Se", "Cd", "S", "Cd", "S", "Cd", "S", "Cd", "Se", "Cd", "Se", "Cd", "S", "Cd", "S", "Cd", "S", "Cd", "Se", "Cd", "S", "Cd", "Se", "Cd", "Se", "Cd", "Se"], "positions_A": [[0.068, -0.029, 1.091], [0.021, 1.596, 3.069], [2.16, 3.026, 3.089], [2.168, 4.594, 1.062], [-0.001, 0.043, 5.095], [0.019, 1.599, 7.241], [2.219, 3.113, 7.223], [2.169, 4.584, 5.125], [-0.0, 5.991, 1.088], [0.021, 7.627, 3.069], [2.165, 9.075, 3.034], [2.175, 10.735, 1.074], [0.069, 6.062, 5.096], [0.023, 7.624, 7.24], [2.16, 9.209, 7.283], [2.174, 10.736, 5.119], [4.253, 0.029, 1.04], [4.3, 1.595, 3.071], [6.48, 2.959, 3.036], [6.472, 4.593, 1.065], [4.318, 0.102, 5.151], [4.296, 1.589, 7.244], [6.416, 3.043, 7.282], [6.473, 4.597, 5.129], [4.321, 6.004, 1.096], [4.3, 7.633, 3.069], [6.477, 9.007, 3.087], [6.467, 10.744, 1.07], [4.252, 6.075, 5.089], [4.297, 7.625, 7.241], [6.481, 9.137, 7.22], [6.463, 10.737, 5.114]]}}, "second_layer": {"material": "In0.25Ga0.75Sb", "cell": "one special quasirandom structure of 32 atoms", "unstrained_a_by_Vegards_law_A": 6.214, "mean_strain_in_plane_percent": -1.69, "strain_along_growth_axis_percent": 1.14, "mean_tensile_stress_in_plane_GPa": -1.9, "mean_bond_lengths_A": {"Ga–Sb": 2.639, "In–Sb": 2.773}, "band_gap_eV": {"HSE06": 0.607, "HSE06 with spin–orbit coupling": 0.428}, "HSE06_valleys_above_conduction_edge_eV": {"Γ": [0.0], "L": [0.43, 0.43, 0.16, 0.17], "Δ": [0.75, 0.76, 0.52], "X": [0.82, 0.83, 0.55]}, "splitting_of_top_two_valence_bands_from_its_parents_under_this_strain_eV": 0.126, "small_cells_own_highest_level_above_the_valence_edge_eV": 0.002, "structure_before_relaxing": {"cell_A": [[8.639, 0.0, 0.0], [0.0, 12.218, 0.0], [0.0, 0.0, 8.878]], "symbols": ["In", "Sb", "In", "Sb", "Ga", "Sb", "Ga", "Sb", "Ga", "Sb", "In", "Sb", "Ga", "Sb", "Ga", "Sb", "Ga", "Sb", "In", "Sb", "Ga", "Sb", "Ga", "Sb", "Ga", "Sb", "Ga", "Sb", "Ga", "Sb", "Ga", "Sb"], "positions_A": [[0.0, 0.0, 1.11], [0.0, 1.527, 3.329], [2.16, 3.054, 3.329], [2.16, 4.582, 1.11], [0.0, 0.0, 5.549], [0.0, 1.527, 7.768], [2.16, 3.054, 7.768], [2.16, 4.582, 5.549], [0.0, 6.109, 1.11], [0.0, 7.636, 3.329], [2.16, 9.164, 3.329], [2.16, 10.691, 1.11], [0.0, 6.109, 5.549], [0.0, 7.636, 7.768], [2.16, 9.164, 7.768], [2.16, 10.691, 5.549], [4.32, 0.0, 1.11], [4.32, 1.527, 3.329], [6.48, 3.054, 3.329], [6.48, 4.582, 1.11], [4.32, 0.0, 5.549], [4.32, 1.527, 7.768], [6.48, 3.054, 7.768], [6.48, 4.582, 5.549], [4.32, 6.109, 1.11], [4.32, 7.636, 3.329], [6.48, 9.164, 3.329], [6.48, 10.691, 1.11], [4.32, 6.109, 5.549], [4.32, 7.636, 7.768], [6.48, 9.164, 7.768], [6.48, 10.691, 5.549]]}, "structure_after_relaxing": {"cell_A": [[8.639, 0.0, 0.0], [0.0, 12.218, 0.0], [0.0, 0.0, 8.888]], "symbols": ["In", "Sb", "In", "Sb", "Ga", "Sb", "Ga", "Sb", "Ga", "Sb", "In", "Sb", "Ga", "Sb", "Ga", "Sb", "Ga", "Sb", "In", "Sb", "Ga", "Sb", "Ga", "Sb", "Ga", "Sb", "Ga", "Sb", "Ga", "Sb", "Ga", "Sb"], "positions_A": [[-0.023, 0.003, 1.064], [0.001, 1.426, 3.439], [2.185, 3.095, 3.345], [2.16, 4.643, 1.02], [-0.021, -0.016, 5.623], [-0.011, 1.625, 7.691], [2.183, 3.095, 7.757], [2.172, 4.67, 5.64], [-0.013, 6.147, 1.063], [-0.083, 7.547, 3.332], [2.17, 9.167, 3.352], [2.245, 10.657, 1.005], [-0.013, 6.151, 5.602], [0.0, 7.673, 7.777], [2.177, 9.154, 7.759], [2.159, 10.733, 5.664], [4.345, -0.019, 1.055], [4.321, 1.342, 3.326], [6.456, 3.096, 3.345], [6.481, 4.623, 1.007], [4.339, -0.014, 5.603], [4.337, 1.538, 7.774], [6.46, 3.096, 7.758], [6.466, 4.649, 5.654], [4.332, 6.142, 1.059], [4.395, 7.522, 3.339], [6.46, 9.139, 3.355], [6.399, 10.57, 1.105], [4.331, 6.15, 5.596], [4.321, 7.646, 7.76], [6.465, 9.154, 7.765], [6.477, 10.649, 5.575]]}}, "superlattice_before_relaxing": {"cell_A": [[8.639, 0.0, 0.0], [0.0, 12.218, 0.0], [0.0, 0.0, 34.277]], "symbols": ["Cd", "S", "Cd", "S", "Cd", "Se", "Cd", "S", "Cd", "S", "Cd", "S", "Cd", "Se", "Cd", "Se", "Cd", "S", "Cd", "S", "Cd", "S", "Cd", "Se", "Cd", "S", "Cd", "Se", "Cd", "Se", "Cd", "Se", "Cd", "S", "Cd", "S", "Cd", "Se", "Cd", "S", "Cd", "S", "Cd", "S", "Cd", "Se", "Cd", "Se", "Cd", "S", "Cd", "S", "Cd", "S", "Cd", "Se", "Cd", "S", "Cd", "Se", "Cd", "Se", "Cd", "Se", "In", "Sb", "In", "Sb", "Ga", "Sb", "Ga", "Sb", "Ga", "Sb", "In", "Sb", "Ga", "Sb", "Ga", "Sb", "Ga", "Sb", "In", "Sb", "Ga", "Sb", "Ga", "Sb", "Ga", "Sb", "Ga", "Sb", "Ga", "Sb", "Ga", "Sb", "In", "Sb", "In", "Sb", "Ga", "Sb", "Ga", "Sb", "Ga", "Sb", "In", "Sb", "Ga", "Sb", "Ga", "Sb", "Ga", "Sb", "In", "Sb", "Ga", "Sb", "Ga", "Sb", "Ga", "Sb", "Ga", "Sb", "Ga", "Sb", "Ga", "Sb"], "positions_A": [[0.068, 12.189, 1.091], [0.021, 1.596, 3.069], [2.16, 3.026, 3.089], [2.168, 4.594, 1.062], [8.638, 0.043, 5.095], [0.019, 1.599, 7.241], [2.219, 3.113, 7.223], [2.169, 4.584, 5.125], [8.639, 5.991, 1.088], [0.021, 7.627, 3.069], [2.165, 9.075, 3.034], [2.175, 10.735, 1.074], [0.069, 6.062, 5.096], [0.023, 7.624, 7.24], [2.16, 9.209, 7.283], [2.174, 10.736, 5.119], [4.253, 0.029, 1.04], [4.3, 1.595, 3.071], [6.48, 2.959, 3.036], [6.472, 4.593, 1.065], [4.318, 0.102, 5.151], [4.296, 1.589, 7.244], [6.416, 3.043, 7.282], [6.473, 4.597, 5.129], [4.321, 6.004, 1.096], [4.3, 7.633, 3.069], [6.477, 9.007, 3.087], [6.467, 10.744, 1.07], [4.252, 6.075, 5.089], [4.297, 7.625, 7.241], [6.481, 9.137, 7.22], [6.463, 10.737, 5.114], [0.068, 12.189, 9.342], [0.021, 1.596, 11.319], [2.16, 3.026, 11.339], [2.168, 4.594, 9.312], [8.638, 0.043, 13.345], [0.019, 1.599, 15.492], [2.219, 3.113, 15.473], [2.169, 4.584, 13.375], [8.639, 5.991, 9.339], [0.021, 7.627, 11.319], [2.165, 9.075, 11.284], [2.175, 10.735, 9.324], [0.069, 6.062, 13.346], [0.023, 7.624, 15.49], [2.16, 9.209, 15.533], [2.174, 10.736, 13.369], [4.253, 0.029, 9.291], [4.3, 1.595, 11.321], [6.48, 2.959, 11.286], [6.472, 4.593, 9.315], [4.318, 0.102, 13.401], [4.296, 1.589, 15.494], [6.416, 3.043, 15.532], [6.473, 4.597, 13.379], [4.321, 6.004, 9.346], [4.3, 7.633, 11.319], [6.477, 9.007, 11.338], [6.467, 10.744, 9.32], [4.252, 6.075, 13.339], [4.297, 7.625, 15.491], [6.481, 9.137, 15.47], [6.463, 10.737, 13.364], [8.617, 0.003, 17.564], [0.001, 1.426, 19.939], [2.185, 3.095, 19.845], [2.16, 4.643, 17.52], [8.618, 12.202, 22.123], [8.628, 1.625, 24.192], [2.183, 3.095, 24.258], [2.172, 4.67, 22.141], [8.627, 6.147, 17.563], [8.556, 7.547, 19.833], [2.17, 9.167, 19.853], [2.245, 10.657, 17.505], [8.626, 6.151, 22.102], [0.0, 7.673, 24.278], [2.177, 9.154, 24.259], [2.159, 10.733, 22.164], [4.345, 12.199, 17.555], [4.321, 1.342, 19.827], [6.456, 3.096, 19.846], [6.481, 4.623, 17.508], [4.339, 12.204, 22.104], [4.337, 1.538, 24.274], [6.46, 3.096, 24.258], [6.466, 4.649, 22.154], [4.332, 6.142, 17.559], [4.395, 7.522, 19.84], [6.46, 9.139, 19.856], [6.399, 10.57, 17.606], [4.331, 6.15, 22.097], [4.321, 7.646, 24.261], [6.465, 9.154, 24.265], [6.477, 10.649, 22.075], [8.617, 0.003, 26.452], [0.001, 1.426, 28.827], [2.185, 3.095, 28.733], [2.16, 4.643, 26.408], [8.618, 12.202, 31.012], [8.628, 1.625, 33.08], [2.183, 3.095, 33.146], [2.172, 4.67, 31.029], [8.627, 6.147, 26.451], [8.556, 7.547, 28.721], [2.17, 9.167, 28.741], [2.245, 10.657, 26.394], [8.626, 6.151, 30.99], [0.0, 7.673, 33.166], [2.177, 9.154, 33.147], [2.159, 10.733, 31.052], [4.345, 12.199, 26.443], [4.321, 1.342, 28.715], [6.456, 3.096, 28.734], [6.481, 4.623, 26.396], [4.339, 12.204, 30.992], [4.337, 1.538, 33.163], [6.46, 3.096, 33.147], [6.466, 4.649, 31.042], [4.332, 6.142, 26.448], [4.395, 7.522, 28.728], [6.46, 9.139, 28.744], [6.399, 10.57, 26.494], [4.331, 6.15, 30.985], [4.321, 7.646, 33.149], [6.465, 9.154, 33.154], [6.477, 10.649, 30.964]]}, "superlattice_after_relaxing": {"cell_A": [[8.639, 0.0, 0.0], [0.0, 12.218, 0.0], [0.0, 0.0, 34.277]], "symbols": ["Cd", "S", "Cd", "S", "Cd", "Se", "Cd", "S", "Cd", "S", "Cd", "S", "Cd", "Se", "Cd", "Se", "Cd", "S", "Cd", "S", "Cd", "S", "Cd", "Se", "Cd", "S", "Cd", "Se", "Cd", "Se", "Cd", "Se", "Cd", "S", "Cd", "S", "Cd", "Se", "Cd", "S", "Cd", "S", "Cd", "S", "Cd", "Se", "Cd", "Se", "Cd", "S", "Cd", "S", "Cd", "S", "Cd", "Se", "Cd", "S", "Cd", "Se", "Cd", "Se", "Cd", "Se", "In", "Sb", "In", "Sb", "Ga", "Sb", "Ga", "Sb", "Ga", "Sb", "In", "Sb", "Ga", "Sb", "Ga", "Sb", "Ga", "Sb", "In", "Sb", "Ga", "Sb", "Ga", "Sb", "Ga", "Sb", "Ga", "Sb", "Ga", "Sb", "Ga", "Sb", "In", "Sb", "In", "Sb", "Ga", "Sb", "Ga", "Sb", "Ga", "Sb", "In", "Sb", "Ga", "Sb", "Ga", "Sb", "Ga", "Sb", "In", "Sb", "Ga", "Sb", "Ga", "Sb", "Ga", "Sb", "Ga", "Sb", "Ga", "Sb", "Ga", "Sb"], "positions_A": [[0.075, 12.097, 0.978], [0.022, 1.397, 3.054], [2.161, 2.82, 3.015], [2.159, 4.425, 0.971], [8.637, -0.171, 5.068], [0.02, 1.39, 7.203], [2.222, 2.903, 7.159], [2.172, 4.374, 5.058], [8.644, 5.932, 0.926], [0.022, 7.409, 3.049], [2.163, 8.84, 2.969], [2.161, 10.538, 1.004], [0.068, 5.847, 5.075], [0.023, 7.413, 7.214], [2.163, 8.997, 7.192], [2.177, 10.528, 5.033], [4.247, -0.11, 0.97], [4.299, 1.39, 3.068], [6.48, 2.746, 2.952], [6.478, 4.44, 0.987], [4.322, -0.107, 5.142], [4.299, 1.376, 7.231], [6.417, 2.838, 7.201], [6.472, 4.384, 5.046], [4.314, 5.924, 0.926], [4.301, 7.413, 3.036], [6.48, 8.78, 3.0], [6.48, 10.571, 0.989], [4.257, 5.866, 5.06], [4.302, 7.415, 7.206], [6.482, 8.935, 7.148], [6.463, 10.521, 5.028], [0.069, 11.97, 9.294], [0.024, 1.374, 11.272], [2.164, 2.805, 11.265], [2.173, 4.385, 9.251], [8.642, -0.185, 13.301], [0.011, 1.5, 15.372], [2.256, 2.989, 15.478], [2.178, 4.365, 13.298], [8.64, 5.784, 9.321], [0.025, 7.401, 11.323], [2.164, 8.852, 11.188], [2.178, 10.518, 9.239], [0.071, 5.823, 13.361], [0.006, 7.47, 15.489], [2.177, 9.025, 15.441], [2.178, 10.526, 13.254], [4.259, -0.187, 9.284], [4.303, 1.367, 11.328], [6.482, 2.732, 11.194], [6.473, 4.382, 9.24], [4.324, -0.129, 13.422], [4.325, 1.377, 15.554], [6.395, 2.936, 15.492], [6.47, 4.387, 13.266], [4.326, 5.801, 9.32], [4.302, 7.417, 11.307], [6.483, 8.792, 11.297], [6.47, 10.519, 9.27], [4.257, 5.843, 13.325], [4.32, 7.439, 15.48], [6.468, 9.028, 15.525], [6.469, 10.519, 13.33], [8.623, 0.115, 17.631], [-0.002, 1.639, 19.954], [2.188, 3.305, 19.934], [2.17, 4.787, 17.587], [8.617, 12.416, 22.147], [8.626, 1.837, 24.221], [2.18, 3.307, 24.333], [2.171, 4.882, 22.218], [8.625, 6.243, 17.651], [8.555, 7.77, 19.846], [2.167, 9.404, 19.913], [2.254, 10.802, 17.521], [8.629, 6.367, 22.115], [-0.002, 7.883, 24.297], [2.174, 9.366, 24.339], [2.155, 10.943, 22.237], [4.332, 12.347, 17.584], [4.321, 1.553, 19.83], [6.451, 3.313, 19.943], [6.475, 4.749, 17.569], [4.333, 12.413, 22.11], [4.333, 1.751, 24.286], [6.458, 3.308, 24.34], [6.466, 4.87, 22.238], [4.339, 6.253, 17.667], [4.392, 7.751, 19.875], [6.457, 9.369, 19.945], [6.382, 10.727, 17.683], [4.327, 6.366, 22.125], [4.318, 7.857, 24.297], [6.462, 9.364, 24.335], [6.475, 10.863, 22.154], [8.615, 0.219, 26.484], [-0.003, 1.647, 28.858], [2.187, 3.311, 28.829], [2.157, 4.848, 26.485], [8.612, 12.429, 31.036], [8.633, 1.719, 33.187], [2.156, 3.233, 33.208], [2.163, 4.886, 31.132], [8.625, 6.352, 26.46], [8.554, 7.761, 28.715], [2.172, 9.374, 28.845], [2.24, 10.863, 26.481], [8.628, 6.377, 30.969], [0.009, 7.824, 33.163], [2.157, 9.35, 33.252], [2.156, 10.957, 31.156], [4.337, 12.411, 26.448], [4.319, 1.558, 28.713], [6.449, 3.317, 28.849], [6.479, 4.826, 26.484], [4.335, 12.431, 30.978], [4.321, 1.717, 33.148], [6.478, 3.23, 33.254], [6.473, 4.865, 31.175], [4.33, 6.345, 26.473], [4.394, 7.72, 28.75], [6.454, 9.345, 28.79], [6.394, 10.787, 26.55], [4.327, 6.375, 31.014], [4.308, 7.834, 33.184], [6.479, 9.306, 33.145], [6.473, 10.866, 30.999]]}, "run_times": ["r²SCAN+rVV10 relaxation of a strained layer in VASP, 2 runs (32 atoms): 1,844 to 2,046 s each on 16 vCPUs (AMD EPYC, Intel Xeon).", "r²SCAN and HSE06 levels of a strained layer in VASP, 2 runs (32 atoms): 1,807 to 2,196 s each on 16 vCPUs (AMD EPYC, Intel Xeon).", "r²SCAN levels of a strained layer, without and with spin–orbit coupling, in VASP, 2 runs (32 atoms): 872 to 1,130 s each on 16 vCPUs (Intel Xeon).", "r²SCAN relaxation of the superlattice in VASP (128 atoms): 5,199 s on 60 vCPUs (AMD EPYC)."]}